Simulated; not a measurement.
{"subject": "Diffusion of one Hf adatom at a B step (with a triangular microfacet) of Ru(0001)", "series": ["Adatoms at a B step (with a triangular microfacet) of Ru(0001), in which the adatom changes", "Hf adatoms at a B step (with a triangular microfacet) of metals' close-packed faces, in which the substrate's metal changes"], "substrate": "The cell has Ru₁₀₈ and one adatom, in 8.07 × 19.12 Å at 90°, and is 24.6 Å high. It was cut from the hcp crystal (a = 2.691 Å in PBEsol, and r²SCAN+rVV10's c/a of 1.577), with close-packed rows along x, and its lowest 54 atoms are held. The slab is the vicinal (1 0 -1 8) face, whose straight steps have no kinks and lie only four or five rows apart. The clean slab was relaxed in each semilocal method, also from one random shake, which found nothing lower by over 0.02 eV. No other reconstruction was tried, whatever the real face does.", "method": {"PBEsol": "Plane-wave PAW in the DFT code, with a cutoff of 420 eV (the middle of a smooth one), 4 × 2 k-points shifted off Γ, Gaussian smearing of 0.15 eV extrapolated to zero, and a dipole correction. Sites and saddles were run without spin, unless a test of each found a lower magnetic state. Each site and saddle is converged to 0.03 eV/Å on DFT's own forces, and each saddle's DFT curvature along its path is negative or nearly zero, unless a doubt says otherwise. Forces had an SCF tolerance of 1e-6 eV an atom, which is looser than the default. Each energy had the default, and the program's search for lower electronic states. In a magnetic slab that search keeps the order of the slab's moments.", "r²SCAN+rVV10": "Converged in the same way at its own lattice constant (+0.2%), with a cutoff of 450 eV. Its points began at PBEsol's, and it had no search of its own for other sites or paths.", "RPBE": "Converged in the same way at its own lattice constant (+1.6%), with a cutoff of 420 eV. Its points began at PBEsol's, and it had no search of its own for other sites or paths.", "search": "The learned potential PET-MAD-S v1.6.0 and then PET-OMAD-S v1.0.0, corrected to this case's 46 PBEsol points, proposed the structures. From 17 unlike places it found 7 sites and traced 4 paths between sites, and 1 exchange with one surface atom, of which DFT followed the lowest if it came within about 0.6 eV of the hops. Every energy here is DFT's, but which sites a saddle joins, and the stability of each point in other directions, rest on that corrected potential.", "left_out": "The energies have no zero-point or thermal part, and no spin–orbit coupling. The cell is neutral, and the surface has no defects but those named."}, "known_errors": ["Against 5 measured barriers along steps, r²SCAN+rVV10's median error is 35% (0.27 eV), and against 10 measured Ehrlich–Schwoebel barriers it is 0.15 eV (120% of their mean size), with 0.68 eV the worst. PBEsol's are 39% and 136%, and RPBE's 30% and 98%. Always guessing the median measured value would err by 18% and 0.05 eV (44%), so both miss our marks. It was noticed afterwards that one measured descent probably counts from a trap at the step's brink. Counted so, r²SCAN+rVV10's median error falls to 0.10 eV (85%), which still misses. Real steps have kinks, at which descent can be easier. On flat faces, mostly of metals, r²SCAN+rVV10's barriers have a median error of 26% against 87 measurements, which misses our mark of 20%.", "Against 26 measured adsorption energies of metal atoms, nearly all on metals, r²SCAN+rVV10's median error is 26% (0.53 eV; always guessing the measured median gives 15%), and it binds too strongly in 21. That misses our mark of 10%.", "A harder search from other starts, begun on another potential, was made for 7 random cases of this sort (1 slower one had not ended, and may do worse). It changed none of 27 barriers by over 0.03 eV, and 1 more had a value in only one of the searches. Rearranged structures are only met by chance, and it met one over 0.1 eV below the usual search's lowest in none of those cases.", "In 4 random cases at steps, one more layer with a finer k-mesh and more vacuum changed barriers by a mean of 0.02 eV (4% of their mean size) and at most 0.05 eV, and adsorption energies by a mean of 0.01 eV (1% or less of their mean size) and at most 0.01 eV. It changed one case's Ehrlich–Schwoebel barriers by more, from +0.09 to -0.06 eV by a hop, and from -0.07 to -0.16 by exchange. Wider terraces weren't tried. "], "meanings": "An adsorption energy is from the clean slab and the free atom, and is negative where the atom binds. The terrace's hop runs along the step, between the first and second rows behind the edge's own. A barrier for descending counts from the lowest site at the brink, or from the terrace's if the brink has none. An Ehrlich–Schwoebel barrier is the descent's saddle less that of the terrace's hop. In an exchange the adatom takes the place of an atom of the edge, and pushes it out to the step's foot. Exchange on the terrace and along the foot isn't covered, though on some (100) faces it is the terrace's easier move.", "doubts": ["Some of these results are doubtful; see the notes after them."], "energies_eV": {"barrier for hopping on the terrace": {"PBEsol": 0.375, "r²SCAN+rVV10": 0.389, "RPBE": 0.352}, "barrier for hopping along the step's foot": {"PBEsol": 0.387, "r²SCAN+rVV10": 0.39, "RPBE": 0.36}, "barrier for descending by a hop": {"PBEsol": 1.076, "r²SCAN+rVV10": 1.087, "RPBE": 0.963}, "barrier for descending by exchange": {"PBEsol": 0.741, "r²SCAN+rVV10": 0.623, "RPBE": 0.637}, "adsorption energy at the step's foot": {"PBEsol": -8.415, "r²SCAN+rVV10": -8.045, "RPBE": -7.004}}, "agreement_between_methods": ["The barrier for hopping along the step's foot spans 0.030 eV among these 3 methods, or 8% of their mean size.", "The adsorption energy at the step's foot spans 1.411 eV among these 3 methods, or 18% of their mean size.", "Of descent by a hop and descent by exchange, descent by exchange is lower in PBEsol, r²SCAN+rVV10 and RPBE.", "They agree on the sign of each energy that more than one of them gives."], "rates_per_second": {"about": "At 25, 100, 250 and 400 °C, for crossing one copy of that saddle from the site that its barrier counts from, by transition-state theory with no tunnelling or recrossing. Every method takes PBEsol's prefactors, which treat the adatom alone, on a held slab, as a quantum harmonic oscillator. The prefactors haven't been checked against measurements, and an error of 0.1 eV in a barrier changes a rate 49-fold at 25 °C and 5.6-fold at 400 °C.", "hopping on the terrace": {"prefactor": "1.8e12, 1.8e12, 1.8e12, 1.8e12 (from vibrations of 2.1, 2.1 and 5.1 THz at the site, and 2.4 and 5.0 THz across the saddle)", "PBEsol": "8.3e5, 1.6e7, 4.4e8, 2.8e9", "r²SCAN+rVV10": "4.8e5, 1.0e7, 3.2e8, 2.2e9", "RPBE": "2.0e6, 3.2e7, 7.3e8, 4.2e9", "fastest_over_slowest": "4.2, 3.2, 2.3, 1.9"}, "hopping along the step's foot": {"prefactor": "1.5e12, 1.5e12, 1.5e12, 1.5e12 (from vibrations of 1.8, 2.7 and 4.3 THz at the site, and 3.6 and 4.0 THz across the saddle)", "PBEsol": "4.2e5, 8.7e6, 2.7e8, 1.9e9", "r²SCAN+rVV10": "3.7e5, 7.9e6, 2.6e8, 1.8e9", "RPBE": "1.2e6, 2.0e7, 5.0e8, 3.0e9", "fastest_over_slowest": "3.2, 2.5, 1.9, 1.7"}, "descending by a hop": {"prefactor": "1.8e12, 1.8e12, 1.8e12, 1.8e12 (from vibrations of 2.0, 2.1 and 5.1 THz at the site, and 2.4 and 4.8 THz across the saddle)", "PBEsol": "1.2e-6, 5.4e-3, 7.9e1, 1.6e4", "r²SCAN+rVV10": "7.8e-7, 3.8e-3, 6.2e1, 1.3e4", "RPBE": "9.7e-5, 1.8e-1, 9.7e2, 1.1e5", "fastest_over_slowest": "1.2e2, 47, 16, 8.5"}, "descending by exchange": {"prefactor": "1.8e12, 1.8e12, 1.8e12, 1.8e12 (assumed to be that for hopping on the terrace, so these rates may be tenfold off or more)", "PBEsol": "5.4e-1, 1.8e2, 1.3e5, 5.1e6", "r²SCAN+rVV10": "5.3e1, 7.0e3, 1.8e6, 3.9e7", "RPBE": "3.1e1, 4.5e3, 1.3e6, 3.1e7", "fastest_over_slowest": "99, 39, 14, 7.6"}}, "sites_and_saddles_in_PBEsol": {"terrace site": {"nearest_neighbours_A": "2 Ru at 2.47, 1 Ru at 2.50", "distance_beyond_the_edge's_row_A": -3.78, "height_over_the_edge's_row_A": 1.94, "most_displaced_atom_of_the_slab": "Ru, by 0.11 Å", "adatom's_Bader_charge_e": 1.07, "adatom's_Hirshfeld_moment_muB": 0.0, "change_in_the_work_function_eV": -0.6, "atoms_around_the_adatom_A": "Hf 0.00 0.00 0.00; Ru 1.41 -0.39 -1.99; Ru -1.41 -0.39 -1.99; Ru 0.00 2.04 -1.45; Ru 0.00 -2.61 -2.53; Ru 2.70 1.96 -1.50; Ru -2.70 1.96 -1.50; Ru 0.00 0.88 -3.86"}, "saddle on the terrace": {"energy_over_the_terrace_site_eV": 0.375, "nearest_neighbours_A": "1 Ru at 2.40, 1 Ru at 2.43, 1 Ru at 2.71", "distance_beyond_the_edge's_row_A": -3.22, "height_over_the_edge's_row_A": 1.95, "most_displaced_atom_of_the_slab": "Ru, by 0.11 Å", "adatom's_Bader_charge_e": 1.06, "adatom's_Hirshfeld_moment_muB": 0.0, "change_in_the_work_function_eV": -0.61, "adatom's_rough_share_of_the_motion_along_the_path": 0.95, "atoms_around_the_adatom_A": "Hf 0.00 0.00 0.00; Ru -0.38 -0.98 -2.16; Ru 1.06 1.49 -1.60; Ru -1.69 1.42 -1.57; Ru 2.35 -0.90 -2.12; Ru -0.33 3.60 -1.17; Ru -3.05 -0.88 -2.15; Ru 1.01 0.35 -3.99"}, "site at the brink": {"energy_over_the_terrace_site_eV": 0.224, "nearest_neighbours_A": "1 Ru at 2.47, 2 Ru at 2.48", "distance_beyond_the_edge's_row_A": -1.45, "height_over_the_edge's_row_A": 1.93, "most_displaced_atom_of_the_slab": "Ru, by 0.11 Å", "adatom's_Bader_charge_e": 1.04, "adatom's_Hirshfeld_moment_muB": 0.0, "change_in_the_work_function_eV": -0.61, "atoms_around_the_adatom_A": "Hf 0.00 0.00 0.00; Ru 0.00 1.93 -1.54; Ru -1.42 -0.38 -2.00; Ru 1.42 -0.38 -2.00; Ru 2.71 1.84 -1.54; Ru -2.71 1.84 -1.54; Ru 0.00 -2.62 -2.53; Ru 0.00 0.88 -3.84"}, "saddle of the descent by a hop": {"energy_over_the_terrace_site_eV": 1.3, "nearest_neighbours_A": "2 Ru at 2.35", "distance_beyond_the_edge's_row_A": 0.79, "height_over_the_edge's_row_A": 1.75, "most_displaced_atom_of_the_slab": "Ru, by 0.10 Å", "adatom's_Bader_charge_e": 0.88, "adatom's_Hirshfeld_moment_muB": 0.0, "change_in_the_work_function_eV": -0.58, "adatom's_rough_share_of_the_motion_along_the_path": 0.98, "atoms_around_the_adatom_A": "Hf 0.00 0.00 0.00; Ru -1.43 -0.37 -1.83; Ru 1.43 -0.37 -1.83; Ru 0.00 -2.56 -2.33; Ru 0.00 0.98 -3.63; Ru -2.71 -2.58 -2.37; Ru 2.71 -2.58 -2.37; Ru -4.04 -0.39 -1.89"}, "saddle of the descent by exchange": {"energy_over_the_terrace_site_eV": 0.966, "nearest_neighbours_A": "1 Ru at 2.37, 2 Ru at 2.54", "distance_beyond_the_edge's_row_A": -0.72, "height_over_the_edge's_row_A": 1.44, "most_displaced_atom_of_the_slab": "Ru, by 1.20 Å, with its neighbours 1 Hf at 2.37, 2 Ru at 2.51 Å", "adatom's_Bader_charge_e": 1.11, "adatom's_Hirshfeld_moment_muB": 0.0, "change_in_the_work_function_eV": -0.5, "adatom's_rough_share_of_the_motion_along_the_path": 0.3, "atoms_around_the_adatom_A": "Hf 0.00 0.00 0.00; Ru 0.00 2.18 -0.93; Ru -1.42 -1.23 -1.71; Ru 1.43 -1.23 -1.71; Ru -2.65 1.06 -1.21; Ru 2.65 1.06 -1.21; Ru 0.00 0.09 -3.51; Ru 0.00 -3.43 -2.22; Ru -1.35 2.38 -3.03; Ru 1.35 2.38 -3.03"}, "site at the step's foot": {"nearest_neighbours_A": "1 Ru at 2.54, 1 Ru at 2.59, 1 Ru at 2.61, 1 Ru at 2.76, 1 Ru at 2.77", "distance_beyond_the_edge's_row_A": 2.39, "height_over_the_edge's_row_A": -0.02, "most_displaced_atom_of_the_slab": "Ru, by 0.08 Å", "adatom's_Bader_charge_e": 1.19, "adatom's_Hirshfeld_moment_muB": 0.0, "change_in_the_work_function_eV": -0.3, "atoms_around_the_adatom_A": "Hf 0.00 0.00 0.00; Ru 0.01 -1.04 -2.31; Ru -1.38 1.29 -1.78; Ru 1.40 1.29 -1.78; Ru -1.36 -2.36 -0.45; Ru 1.39 -2.35 -0.45; Ru -2.68 -0.98 -2.21; Ru 2.71 -0.98 -2.21; Ru 0.01 3.57 -1.31; Ru 0.01 0.98 -4.00"}, "saddle along the step's foot": {"energy_over_the_terrace_site_eV": -0.388, "nearest_neighbours_A": "2 Ru at 2.41, 2 Ru at 2.83", "distance_beyond_the_edge's_row_A": 2.3, "height_over_the_edge's_row_A": 0.09, "most_displaced_atom_of_the_slab": "Ru, by 0.15 Å", "adatom's_Bader_charge_e": 1.17, "adatom's_Hirshfeld_moment_muB": 0.0, "change_in_the_work_function_eV": -0.35, "adatom's_rough_share_of_the_motion_along_the_path": 0.96, "atoms_around_the_adatom_A": "Hf 0.00 0.00 0.00; Ru 0.00 1.45 -1.92; Ru 0.00 -2.35 -0.52; Ru -1.35 -0.89 -2.32; Ru 1.35 -0.89 -2.32; Ru -2.70 -2.24 -0.57; Ru 2.70 -2.24 -0.57; Ru -2.70 1.38 -1.89; Ru 2.70 1.38 -1.89; Ru -1.35 3.69 -1.42; Ru 1.35 3.69 -1.42"}}, "clean_surface": {"work_function_eV": {"PBEsol": 4.85, "r²SCAN+rVV10": 4.81, "RPBE": 4.54}, "largest_Hirshfeld_moment_of_an_atom_muB": {"PBEsol": 0.0, "r²SCAN+rVV10": 0.88, "RPBE": 0.0}}, "free_atom": {"moment_muB": {"PBEsol": 2.0, "r²SCAN+rVV10": 2.0, "RPBE": 2.0}}, "notes_on_the_results": {"doubts": ["The search in PBEsol ended with a site or path that DFT hadn't converged and that might change a barrier.", "For the terrace site, site at the brink and saddle of the descent by exchange, the program warned in r²SCAN+rVV10 that it couldn't confirm the electronic state as the lowest.", "The clean slab is magnetic in r²SCAN+rVV10 (up to 0.88 μB on an atom), but not in PBEsol and RPBE. That magnetism may be an error of the functional, which its values then carry."]}, "run_times": ["r²SCAN+rVV10 relaxation of a bulk metal in the DFT code (2 atoms): 12 s on 8 vCPUs (AMD EPYC).", "r²SCAN+rVV10 relaxation of a clean slab (108 atoms): 201 s on one H100.", "PBEsol relaxation of a bulk metal in the DFT code (2 atoms): 8 s on 8 vCPUs (AMD EPYC).", "PBEsol relaxation of a clean slab, 2 runs (108 atoms): 13 to 35 s each on one H100.", "search for sites and paths on the learned potential PET-MAD-S v1.6.0 (109 atoms): 400 s on 8 vCPUs (AMD EPYC).", "PBEsol single points that steer the search in the DFT code, 7 runs (109 atoms): 15 to 23 s each on one H100.", "search for sites and paths on the learned potential PET-OMAD-S v1.0.0, corrected to the DFT points so far, 4 runs (109 atoms): 164 to 622 s each on 8 vCPUs (AMD EPYC, Intel Xeon).", "PBEsol points that settle a minimum, and its search for lower states, in the DFT code, 4 runs (109 atoms): 35 to 49 s each on one H100.", "PBEsol points that settle a saddle, and its search for lower states, in the DFT code, 5 runs (109 atoms): 47 to 107 s each on one H100.", "PBEsol single point of a clean slab, with the search for lower states, in the DFT code (108 atoms): 27 s on one H100.", "PBEsol states of a free atom in the DFT code (1 atoms): 22 s on 8 vCPUs (AMD EPYC).", "PBEsol single points for the adatom's vibrations in the DFT code, 6 runs (109 atoms): 24 to 30 s each on one H100.", "r²SCAN+rVV10 single point of a clean slab, with the search for lower states, in the DFT code (108 atoms): 150 s on one H100.", "r²SCAN+rVV10 states of a free atom in the DFT code (1 atoms): 61 s on 8 vCPUs (AMD EPYC).", "r²SCAN+rVV10 points that settle a minimum, and its search for lower states, in the DFT code, 3 runs (109 atoms): 315 to 358 s each on one H100.", "r²SCAN+rVV10 points that settle a saddle, and its search for lower states, in the DFT code, 4 runs (109 atoms): 158 to 344 s each on one H100.", "RPBE relaxation of a bulk metal in the DFT code (2 atoms): 8 s on 8 vCPUs (AMD EPYC).", "RPBE relaxation of a clean slab, 2 runs (108 atoms): 15 to 30 s each on one H100.", "RPBE single point of a clean slab, with the search for lower states, in the DFT code (108 atoms): 28 s on one H100.", "RPBE states of a free atom in the DFT code (1 atoms): 27 s on 8 vCPUs (AMD EPYC).", "RPBE points that settle a minimum, and its search for lower states, in the DFT code, 3 runs (109 atoms): 36 to 52 s each on one H100.", "RPBE points that settle a saddle, and its search for lower states, in the DFT code, 4 runs (109 atoms): 41 to 50 s each on one H100."]}